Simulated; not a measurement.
{"series": "Single impacts of Ar at 50 eV on monoclinic HfO₂(-111), at 30° from the normal, aimed at point 1 of an evenly scattered sequence", "what_changes": "the surface's ending or coverage, and with it the atoms at the aim", "about": "These values are gathered from the members' own records, and the series may have further members that aren't given here. A pair of members is compared in the methods that have both. The methods disagree on it if two put it in opposite orders, each by more than any stated margin, and it's otherwise too close to tell if one is within that margin. Signs are counted likewise. A percentage is null where the mean size is within the margin. Agreement between methods doesn't show that they're right.", "quantities": [{"quantity": "the share of its energy that the projectile takes away, in %", "methods_and_checks": ["Each value is from one trajectory of a neutral atom into a slab at rest, by Born–Oppenheimer dynamics in VASP in the functional that is named. It hasn't been checked against measurements. The periodic cells are small, which can change what leaves and the damage. Such cells were tested against much larger ones with Ar, on a learned potential. Where either cell lost an atom off its top, both lost as many in about 70%. The counts of broken bonds differed by 28% of their mean. Bonds are judged by distance."], "members": [{"member": "bare monoclinic HfO₂(-111)", "note": "In r²SCAN: The Ar is reflected, and keeps 23.87 eV (47.7% of its energy). Nothing else leaves within 323 fs. Once relaxed, atoms of the slab that have moved by over 1 Å: 1 Hf (it began 1.2 Å beneath the host's top). The furthest move is 2.04 Å. Bonds between its remaining atoms that are broken: 3 Hf–O. New ones: 3 Hf–O (2.24 to 2.35 Å).", "r²SCAN": 47.7}, {"member": "fluorinated monoclinic HfO₂(-111), with 18.3 F per nm²", "note": "In r²SCAN: The Ar is reflected, and keeps 3.53 eV (7.1% of its energy). Knocked off the top: F. Once relaxed, atoms of the slab that have moved by over 1 Å: 7 F (the deepest began 0.7 Å beneath the host's top), of which 6 took a like atom's place. The furthest move is 4.35 Å. Bonds between its remaining atoms that are broken: 9 Hf–F. New ones: 6 Hf–F (2.02 to 2.38 Å). Its own record lists a doubt.", "r²SCAN": 7.1}]}, {"quantity": "the projectile's greatest depth beneath the top layer of Hf atoms, in Å", "methods_and_checks": ["Each value is from one trajectory of a neutral atom into a slab at rest, by Born–Oppenheimer dynamics in VASP in the functional that is named. It hasn't been checked against measurements. That layer's height is the one above which the slab at rest has about one such atom per 30 Å²."], "members": [{"member": "bare monoclinic HfO₂(-111)", "note": "Its highest Hf, which is bonded to 6 O, lies 0.3 Å above that layer, and its highest atom of any kind 1.2 Å.", "r²SCAN": -1.21}, {"member": "fluorinated monoclinic HfO₂(-111), with 18.3 F per nm²", "note": "Its highest Hf, which is bonded to 3 O and 5 F, lies 0.3 Å above that layer, and its highest atom of any kind 2.1 Å. Its own record lists a doubt.", "r²SCAN": -0.89}]}, {"quantity": "the greatest kinetic energy of any of the slab's atoms, in eV", "methods_and_checks": ["Each value is from one trajectory of a neutral atom into a slab at rest, by Born–Oppenheimer dynamics in VASP in the functional that is named. It hasn't been checked against measurements."], "members": [{"member": "bare monoclinic HfO₂(-111)", "r²SCAN": 19.18}, {"member": "fluorinated monoclinic HfO₂(-111), with 18.3 F per nm²", "note": "Its own record lists a doubt.", "r²SCAN": 10.27}]}, {"quantity": "the potential energy at the step with the greatest force on the projectile, in eV", "methods_and_checks": ["Single points in VASP on structures from one r²SCAN trajectory for each member, counted from the slab at rest and the projectile far away. All the methods share those structures, and what an impact leaves is partly chance, so their agreement doesn't make a jump between members a trend. No such energy has been checked against a measurement."], "members": [{"member": "bare monoclinic HfO₂(-111)", "r²SCAN": 37.02, "r²SCAN+rVV10": 36.83, "PBEsol": 35.92, "RPBE": 37.85}, {"member": "fluorinated monoclinic HfO₂(-111), with 18.3 F per nm²", "note": "Its own record lists a doubt.", "r²SCAN": 16.98, "r²SCAN+rVV10": 16.76, "PBEsol": 16.16, "RPBE": 18.04}], "agreement": {"margin": 0.2, "all methods": {"on_each_member's_sign": {"agree": 2, "disagree": 0}, "on_each_pair's_order": {"agree": 1, "disagree": 0}}, "r²SCAN+rVV10 against r²SCAN": {"on_each_member's_sign": {"agree": 2, "disagree": 0}, "on_each_pair's_order": {"agree": 1, "disagree": 0}, "mean_difference": -0.205, "mean_absolute_difference_as_percent_of_the_mean_size": 0.8, "mean_absolute_difference_in_changes_between_members_as_percent_of_their_mean_size": 0.1}, "PBEsol against r²SCAN": {"on_each_member's_sign": {"agree": 2, "disagree": 0}, "on_each_pair's_order": {"agree": 1, "disagree": 0}, "mean_difference": -0.96, "mean_absolute_difference_as_percent_of_the_mean_size": 3.6, "mean_absolute_difference_in_changes_between_members_as_percent_of_their_mean_size": 1.4}, "RPBE against r²SCAN": {"on_each_member's_sign": {"agree": 2, "disagree": 0}, "on_each_pair's_order": {"agree": 1, "disagree": 0}, "mean_difference": 0.945, "mean_absolute_difference_as_percent_of_the_mean_size": 3.5, "mean_absolute_difference_in_changes_between_members_as_percent_of_their_mean_size": 1.1}}}, {"quantity": "the lasting energy of the relaxed slab and of all that left it, in eV", "methods_and_checks": ["Single points in VASP on structures from one r²SCAN trajectory for each member, counted from the slab at rest and the projectile far away. All the methods share those structures, and what an impact leaves is partly chance, so their agreement doesn't make a jump between members a trend. No such energy has been checked against a measurement. The periodic cells are small, which can change what leaves and the damage. Such cells were tested against much larger ones with Ar, on a learned potential. Where either cell lost an atom off its top, both lost as many in about 70%. The counts of broken bonds differed by 28% of their mean. Bonds are judged by distance."], "members": [{"member": "bare monoclinic HfO₂(-111)", "r²SCAN": 3.87, "r²SCAN+rVV10": 3.98, "PBEsol": 3.62, "RPBE": 3.21}, {"member": "fluorinated monoclinic HfO₂(-111), with 18.3 F per nm²", "note": "Its own record lists a doubt.", "r²SCAN": 6.79, "r²SCAN+rVV10": 6.93, "PBEsol": 6.88, "RPBE": 6.1}], "agreement": {"margin": 0.3, "all methods": {"on_each_member's_sign": {"agree": 2, "disagree": 0}, "on_each_pair's_order": {"agree": 1, "disagree": 0}}, "r²SCAN+rVV10 against r²SCAN": {"on_each_member's_sign": {"agree": 2, "disagree": 0}, "on_each_pair's_order": {"agree": 1, "disagree": 0}, "mean_difference": 0.125, "mean_absolute_difference_as_percent_of_the_mean_size": 2.3, "mean_absolute_difference_in_changes_between_members_as_percent_of_their_mean_size": 1.0}, "PBEsol against r²SCAN": {"on_each_member's_sign": {"agree": 2, "disagree": 0}, "on_each_pair's_order": {"agree": 1, "disagree": 0}, "mean_difference": -0.08, "mean_absolute_difference_as_percent_of_the_mean_size": 3.2, "mean_absolute_difference_in_changes_between_members_as_percent_of_their_mean_size": 11.6}, "RPBE against r²SCAN": {"on_each_member's_sign": {"agree": 2, "disagree": 0}, "on_each_pair's_order": {"agree": 1, "disagree": 0}, "mean_difference": -0.675, "mean_absolute_difference_as_percent_of_the_mean_size": 12.7, "mean_absolute_difference_in_changes_between_members_as_percent_of_their_mean_size": 1.0}}}]}